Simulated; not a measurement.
{"formula": "Th2N2S", "space_group": "P-3m1", "property": "dielectric response", "method": {"name": "r²SCAN perturbation theory, at 0 K", "program": "dft", "known_error": "In our tests against measurements, in r²SCAN, electronic permittivities of main-group and closed-shell compounds were typically 4% too high (65 crystals), and static ones from 20 to 40 were 16% off (20, mostly measured at room temperature)."}, "notes": ["The indices and the reflectance, at normal incidence, hold well below the gap and above the vibrations, and the polarisability is by Clausius and Mossotti's relation. A single permittivity is a mean over directions, and the single index and the reflectance follow from the mean electronic permittivity. The principal indices are listed lowest first, and the birefringence is their spread.", "Tensors have x along a and y in the plane of a and b, and a Born tensor is that of the atom at its site's listed position, with a row for each direction of the field.", "The listed frequencies are harmonic, at Γ and transverse, with each degenerate set given once. Stability away from Γ wasn't calculated.", "The values leave out spin–orbit coupling.", "The remaining notes are on the crystal's structure and ground state.", "The gap in r²SCAN is typically 20 to 30% too narrow, by our tests."], "caution": "Some of these results are doubtful; see the notes after them.", "structure": {"cell": {"a": 4.017, "c": 6.953}, "sites": [["Th", "2d", "1/3", "2/3", 0.2887], ["N", "2d", "1/3", "2/3", 0.6304], ["S", "1a", 0, 0, 0]], "relaxed_in": "r²SCAN", "starting_structure": "a calculated one from the Materials Project"}, "values": {"static_permittivity": 21.8, "electronic_permittivity": 7.06, "ionic_permittivity": 14.8, "refractive_index": 2.66, "principal_refractive_indices": [2.65, 2.661, 2.661], "birefringence": 0.011, "reflectance_below_the_gap": 0.205, "electronic_polarisability_Å3_per_formula_unit": 15.5, "static_permittivity_tensor": [[22.3, 0, 0], [0, 22.3, 0], [0, 0, 20.9]], "electronic_permittivity_tensor": [[7.08, 0, 0], [0, 7.08, 0], [0, 0, 7.02]], "born_charges_e": [{"site": "Th", "mean": 5.23, "tensor": [[5.3, 0, 0], [0, 5.3, 0], [0, 0, 5.1]]}, {"site": "N", "mean": -3.88, "tensor": [[-4.1, 0, 0], [0, -4.1, 0], [0, 0, -3.44]]}, {"site": "S", "mean": -2.7, "tensor": [[-2.4, 0, 0], [0, -2.4, 0], [0, 0, -3.31]]}], "infrared_active_frequencies_cm-1": [187, 209, 365, 503], "permittivity_that_each_adds": [4.03, 3.78, 6.1, 0.85], "other_optical_frequencies_cm-1": [99, 175, 439, 483], "highest_polar_longitudinal_frequency_cm-1": 609}, "ground_state": {"method": "r²SCAN", "program": "dft", "energy_above_hull_meV_per_atom": 0, "magnetic_order": "none"}, "notes_on_the_results": {"notes": ["The k-mesh may be coarse for the vibrations. It wasn't refined further, since a small error in their forces would change the static permittivity by under 4%.", "Of the 14.8 that the ions add to the mean permittivity, 6.10 comes from the vibration at 365 cm⁻¹ (kinetic energy 94% N), 4.03 from that at 187 cm⁻¹ (92% S) and 3.78 from that at 209 cm⁻¹ (85% S). The polar vibrations' mean frequency, weighted by what each adds and taken over inverse squares, is 242 cm⁻¹.", "The lowest optical vibration's kinetic energy is 99% Th, and the highest one's 89% N.", "The structure's symmetry forbids piezoelectricity."]}, "run_times": {"this_property": ["r²SCAN DFPT Γ-point phonons, permittivity and Born charges with their ground state (5 atoms, 196 k-points, further k-points of its own for the field's response): 10 s on 16 vCPUs (AMD EPYC)."]}}